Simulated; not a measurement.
{"formula": "BiTeBr", "space_group": "P6_3mc", "property": "relaxed structure and formation energy", "method": {"name": "r²SCAN+rVV10", "program": "dft", "known_error": "On layered crystals in our tests, it missed measured formation enthalpies by 0.08 eV per atom and volumes by 1.9% on average. Its competing phases and elements may have used any of our builds. Put on one zero, their energies agreed within 0.13 meV per atom in nine of ten, but about one magnetic run in fifty ended in another state."}, "notes": ["A learned potential took the relaxation's first steps, and DFT finished it. No distortion of lower symmetry was looked for, except any that an order of spins or orbitals brings, so the crystal may be unstable against one.", "The values with spin–orbit coupling rest on a further run, with no atom moved. All the others leave it out. In our tests on four compounds of Pb, formation energies lay 0.12 eV per atom below measured enthalpies on average without the coupling, and 0.03 below with it.", "The hull is built from a list of measured and predicted phases of these elements, in the same method. Most of those were relaxed by a learned potential and then loosely by DFT, which in a few left the potential's cell as it was.", "Without spin–orbit coupling, which lowers free atoms of Tl, Pb, Bi and Po, the cohesive energy is too high.", "The formation energy is relative to rhombohedral Bi, trigonal Te and solid Br₂.", "Its two gaps alone don't show whether spin–orbit coupling has inverted the bands.", "Without spin–orbit coupling, the gap in r²SCAN+rVV10 of a compound of Pb, Bi or Po can be far wider than the real one, as it is in PbTe and Bi₂Te₃.", "With spin–orbit coupling a gap in r²SCAN+rVV10 is usually too narrow, unless the bands are inverted, so it needn't be nearer the real one than the gap without."], "structure": {"cell": {"a": 4.281, "c": 13.273}, "sites": [["Bi", "2b", "1/3", "2/3", 0], ["Te", "2b", "1/3", "2/3", 0.3691], ["Br", "2a", 0, 0, 0.141]], "relaxed_in": "r²SCAN+rVV10", "before_relaxation": {"source": "a calculated one from the Alexandria database", "space_group": "P6_3mc", "cell": {"a": 4.341, "c": 14.325}, "sites": [["Bi", "2b", "1/3", "2/3", 0], ["Te", "2b", "1/3", "2/3", 0.3779], ["Br", "2a", 0, 0, 0.1291]]}}, "values": {"formation_energy_eV_per_atom": -0.548, "energy_above_hull_meV_per_atom": 0, "cohesive_energy_eV_per_atom": 2.73, "band_gap_eV": 1.42, "gap_is_direct": false, "least_direct_gap_eV": 1.44, "density_g_per_cm3": 6.56, "volume_Å3_per_atom": 35.12, "magnetic_order": "none", "formation_energy_with_spin_orbit_eV_per_atom": -0.473, "band_gap_with_spin_orbit_eV": 0.48, "least_direct_gap_with_spin_orbit_eV": 0.5, "dimensions_of_bonding": 2, "is_polar": true, "nearest_neighbours_Å": {"Bi–Te": 3.02, "Bi–Br": 3.1}, "neighbours": {"Bi": "3 Te at 3.02 Å and 3 Br at 3.10 Å [BiTe₃Br₃ octahedron]", "Te": "3 Bi at 3.02 Å", "Br": "3 Bi at 3.10 Å"}, "lowest_mixture_of_other_formulas": [{"formula": "Bi2Te3", "space_group": "R-3m", "share_of_atoms": 0.556, "formation_energy_eV_per_atom": -0.268, "structure_is_from": "the Materials Project"}, {"formula": "BiBr3", "space_group": "C2/m", "share_of_atoms": 0.444, "formation_energy_eV_per_atom": -0.814, "structure_is_from": "the Materials Project"}], "energy_above_that_mixture_meV_per_atom": -38}, "measured": ["Measured on BiTeBr (CdI2 type, P3m1): band gap 0.6 eV (approximate value).", "Measured on BiTeBr (rhombohedral): band gap 0.62 eV.", "Measured on BiTeBr (P3m1): density 6.65 g/cm³ (experimental density).", "Measured on BiTeBr (P3m1): density 6.65 g/cm³.", "Measured on BiTeBr (P3m1): formation enthalpy -127.2 kJ/mol (298 K, from decomposition vapour pressure data).", "Measured on BiTeBr (P3m1): formation enthalpy -127.2 kJ/mol, or -0.4394 eV/atom (298 K, from decomposition vapour pressure data).", "Measured on BiTeBr (P3m1): optical gap 0.55 eV (light polarised E parallel to c).", "Measured on BiTeBr (P3m1): smallest direct gap 0.59 eV (absorption edge).", "Measured on BiTeBr (P3m1): smallest direct gap 0.5 eV (295 K, absorption edge)."], "notes_on_the_results": {"notes": ["Through its 3 Te and 3 Br, Bi shares edges with 6 Bi.", "The strongest bonds, judged by their lengths, form layers, and the shortest contact between those is Te–Br at 3.91 Å.", "Another structure of this formula, one from the Materials Project in space group P3m1, is level with the crystal, and has nearly the same volume.", "The relaxed crystal is itself among the listed phases, one built by analogy with a form of BiTeCl.", "No moments survive from a start with parallel spins.", "The band gap is indirect, from a point near k = (0.03, 0.03, 0) to Γ. At their nearest, the two edges' k-points lie 0.09 Å⁻¹ apart. The least direct gap lies at Γ. Here k is in the reciprocal axes of the conventional cell."]}, "run_times": {"relaxation_and_ground_state": ["The learned potential PET-MAD, first guess at the structure, which DFT may not use (6 atoms): 16 s on 4 vCPUs (AMD EPYC).", "r²SCAN+rVV10 single point, 2 runs (6 atoms): 7 s (50 k-points) and 18 s (54 k-points, spin-polarised) on 4 vCPUs (Intel Xeon).", "r²SCAN+rVV10 relaxation, 2 runs (6 atoms): 23 s (54 k-points, 7 steps) and 23 s (243 k-points, 5 steps) on 4 vCPUs (Intel Xeon).", "r²SCAN+rVV10 single point with band energies, 4 runs (6 atoms, 54 k-points): from 9 s (bands at 3 k-points) to 16 s (bands at 48 k-points) on 4 vCPUs (Intel Xeon), summing to 48 s.", "r²SCAN+rVV10+SOC single point with band energies (6 atoms, 50 k-points, bands at 10 k-points): 17 s on 4 vCPUs (Intel Xeon).", "r²SCAN+rVV10+SOC single point with band energies (6 atoms, 50 k-points, with a search for the band edges over many further k-points): 6 s on 16 vCPUs (Intel Xeon).", "Together these used 12 vCPU-minutes."]}}